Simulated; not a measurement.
{"formula": "C9H4N2O4Pb", "space_group": "P2_1/c", "property": "orbital make-up of the electronic states", "method": {"name": "r²SCAN+rVV10, with Löwdin's projections of the states", "program": "our DFT code", "known_error": "In our tests on 61 crystals, our DFT code and VASP agreed within 0.05 eV on a centre and 1 point on a share nine times in ten, but another choice of orbitals often changes a share by 10 to 60% of itself, and typically moves a centre by 0.1 eV, or by 0.3 for an early metal's d and 0.7 for a metal's p."}, "notes": ["Our DFT code projects the states on free atoms' orbitals, made orthogonal by Löwdin's method, and our own script averages over energy, so counts and shares are approximate.", "A shell's centre is the mean energy of the middle 80% of its filled states, over all its element's atoms, and its marks are the means around their 10% and 90% points. Its count includes its share of the bonds, so a formally empty shell has one too.", "Energies are from the valence-band top, and states are counted down to −12 eV, or −17 for Pb 6s. A shell may have gaps between its marks, so its centre is a mean and needn't be a level. Weight in a distant band can pull a mark far out, and the centre too.", "The shares of the highest filled and the lowest empty state are means over any states that are degenerate with them. Those within 0.3 eV can differ, since a flatter band nearby can outweigh that state.", "The rest of the states lies in shells that aren't named, such as most elements' outer s, or in no orbital, as between the atoms.", "These states are calculated without spin–orbit coupling, which would split Pb 6p.", "The remaining notes are on the crystal's structure and ground state.", "The gap in r²SCAN+rVV10 is typically 20 to 30% too narrow, by our tests."], "caution": "Some of these results are doubtful; see the notes after them.", "values": {"filled_shells": {"Pb 6s": {"electrons_per_atom": 1.9, "centre_eV": -5.38, "lower_mark_eV": -8.9, "upper_mark_eV": -0.8}, "Pb 6p": {"electrons_per_atom": 0.9, "centre_eV": -4.19, "lower_mark_eV": -8.1, "upper_mark_eV": -1.4}, "C 2p": {"electrons_per_atom": 2.5, "centre_eV": -5.33, "lower_mark_eV": -10.1, "upper_mark_eV": -0.9}, "O 2p": {"electrons_per_atom": 4.7, "centre_eV": -3.33, "lower_mark_eV": -7.5, "upper_mark_eV": -0.9}, "N 2p": {"electrons_per_atom": 3.7, "centre_eV": -5.47, "lower_mark_eV": -10.6, "upper_mark_eV": -1.4}, "H 1s": {"electrons_per_atom": 0.7, "centre_eV": -6.95, "lower_mark_eV": -11.0, "upper_mark_eV": -3.9}}, "shares_within_0.3_eV_of_the_valence_band_top_percent": {"C 2p": 61, "O 2p": 24, "N 2p": 9, "Pb 6s": 4, "Pb 6p": 1, "the rest": 1}, "shares_within_0.3_eV_of_the_conduction_band_bottom_percent": {"C 2p": 77, "O 2p": 8, "N 2p": 6, "Pb 6p": 3, "the rest": 5}, "shares_of_the_highest_filled_state_percent": {"C 2p": 81, "N 2p": 12, "O 2p": 6, "the rest": 1}, "shares_of_the_lowest_empty_state_percent": {"C 2p": 74, "O 2p": 14, "N 2p": 6, "Pb 6p": 2, "the rest": 4}}, "structure": {"cell": {"a": 13.052, "b": 9.532, "c": 6.658, "beta": 100.77}, "sites": [["Pb", "4e", 0.1232, 0.1303, 0.1776], ["C", "4e", 0.1018, 0.0239, 0.6944], ["C", "4e", 0.171, 0.7202, 0.2277], ["C", "4e", 0.1912, 0.5773, 0.2378], ["C", "4e", 0.2562, 0.6893, 0.761], ["C", "4e", 0.2944, 0.5246, 0.2864], ["C", "4e", 0.3135, 0.1289, 0.8272], ["C", "4e", 0.3586, 0.742, 0.8006], ["C", "4e", 0.3615, 0.512, 0.799], ["C", "4e", 0.3793, 0.6153, 0.3159], ["O", "4e", 0.0401, 0.0286, 0.8203], ["O", "4e", 0.0923, 0.1003, 0.538], ["O", "4e", 0.2421, 0.1972, 0.8946], ["O", "4e", 0.3974, 0.1819, 0.8017], ["N", "4e", 0.2611, 0.5446, 0.7625], ["N", "4e", 0.4232, 0.6265, 0.8249], ["H", "4e", 0.0918, 0.7605, 0.1937], ["H", "4e", 0.3903, 0.0952, 0.3075], ["H", "4e", 0.4581, 0.5758, 0.3592], ["H", "4e", 0.5014, 0.6305, 0.8153]], "relaxed_in": "r²SCAN+rVV10", "starting_structure": "a measured one from the Crystallography Open Database"}, "ground_state": {"method": "r²SCAN+rVV10", "program": "our DFT code", "energy_above_hull_meV_per_atom": 168, "magnetic_order": "none"}, "notes_on_the_results": {"notes": ["What a shell has below the lowest energy that is counted, as in the 2s bands of N, O and F, is left out, so its count can be short. That limit may run through a band here, so the marks and centres of C 2p, N 2p and H 1s may depend on it."]}, "run_times": {"this_property": ["Our DFT code, r²SCAN+rVV10 single point with density of states (80 atoms, 36 k-points, 270-point k-mesh for the density of states): 4.3 min on 16 vCPUs (AMD EPYC)."]}}